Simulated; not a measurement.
{"formula": "LaY2Ni", "space_group": "Cmcm", "property": "a calculation that gave no result", "of": {"calculation": "magnetocrystalline anisotropy", "settings": {"functional": "r2SCAN", "self-consistent": false}}, "method": {"name": "magnetocrystalline anisotropy, for the crystal as relaxed in r²SCAN", "program": "dft"}, "caution": "The crystal's structure or ground state is in some doubt; see the notes after the results.", "structure": {"cell": {"a": 3.682, "b": 12.539, "c": 9.82}, "sites": [["La", "4c", 0, 0.0857, 0.25], ["Y", "8f", 0, 0.3571, 0.0729], ["Ni", "4c", 0, 0.7599, 0.25]], "relaxed_in": "r²SCAN", "starting_structure": "a calculated one from the Alexandria database"}, "ground_state": {"method": "r²SCAN", "program": "dft", "energy_above_hull_meV_per_atom": 38, "magnetic_order": "ferromagnetic", "kind_of_order_is_decided_in_this_method": false}, "notes_on_the_results": {"notes": ["The anisotropy is not settled, since the spins' response to spin–orbit coupling could not be solved.", "The remaining notes are on the crystal's structure and ground state.", "Another structure of this formula, one from Alexandria in space group Pnma, lies 31 meV per atom below the crystal.", "DFT often gives a metal weak moments that the real one lacks, so this one's may not be real."]}, "run_times": {"this_calculation": ["r²SCAN single point with force-theorem magnetic anisotropy, stopped by an error (8 atoms, 192 k-points, spin-polarised): 34 s on 16 vCPUs (AMD EPYC)."]}}